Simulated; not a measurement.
{"formula": "Sr2Pd6SiSb", "space_group": "C2/m", "property": "relaxed structure and formation energy", "method": {"name": "r²SCAN", "program": "dft", "known_error": "On alloys and other crystals with few anions or none in our tests, it missed measured formation enthalpies by 0.05 eV per atom and volumes by 1.5% on average. Its competing phases and elements may have used any of our builds. Put on one zero, their energies agreed within 0.13 meV per atom in nine of ten, but about one magnetic run in fifty ended in another state."}, "notes": ["A learned potential took the relaxation's first steps, and DFT finished it. No distortion of lower symmetry was looked for, except any that an order of spins or orbitals brings, so the crystal may be unstable against one.", "The values with spin–orbit coupling rest on a further run, with no atom moved. All the others leave it out.", "The hull is built from a list of measured and predicted phases of these elements, in the same method. Most of those were relaxed by a learned potential and then loosely by DFT, which in a few left the potential's cell as it was.", "In our tests the cohesive energies of 22 transition metals missed by 0.4 eV per atom on average, and a compound carries its elements' errors in proportion.", "The states at the Fermi level are averaged over about 0.1 eV.", "A label such as Pd1 counts that element's sites, in the structure's order.", "Our list of phases has no other structure of this formula, so none was compared."], "values": {"formation_energy_eV_per_atom": -0.693, "energy_above_hull_meV_per_atom": 79, "cohesive_energy_eV_per_atom": 4.23, "band_gap_eV": 0.0, "states_at_fermi_level_per_eV_per_atom": 0.41, "unenhanced_sommerfeld_coefficient_mJ_per_K2_per_mol_of_atoms": 0.98, "density_g_per_cm3": 7.42, "volume_Å3_per_atom": 21.58, "magnetic_order": "none", "formation_energy_with_spin_orbit_eV_per_atom": -0.688, "band_gap_with_spin_orbit_eV": 0.0, "states_at_fermi_level_with_spin_orbit_per_eV_per_atom": 0.41, "dimensions_of_bonding": 3, "is_polar": false, "nearest_neighbours_Å": {"Pd–Si": 2.38, "Pd–Sb": 2.64, "Sr–Pd": 3.13}, "neighbours": {"Sr": "11 Pd at 3.13 to 3.55 Å and 2 Sb at 3.65 Å [1 more Sb at 4.29 Å]", "Pd1": "1 Si at 2.39 Å, 1 Sb at 2.65 Å, 4 Pd (2 at 2.71 and 2 at 2.78 Å) and 3 Sr (2 at 3.13 and 1 at 3.41 Å)", "Pd2": "1 Si at 2.38 Å, 1 Sb at 2.64 Å, 4 Pd at 2.71 to 2.89 Å and 4 Sr at 3.24 to 3.55 Å", "Si": "6 Pd (4 at 2.38 and 2 at 2.39 Å)", "Sb": "6 Pd (4 at 2.64 and 2 at 2.65 Å) and 4 Sr at 3.65 Å [2 more Sr at 4.29 Å]"}, "shortest_distances_of_other_pairs_Å": {"Sr–Si": 3.71}, "lowest_mixture_of_other_formulas": [{"formula": "Sr3Pd20Si6", "space_group": "Fm-3m", "share_of_atoms": 0.322, "formation_energy_eV_per_atom": -0.704, "structure_is_from": "Alexandria"}, {"formula": "SrPd2Sb", "space_group": "Pna2_1", "share_of_atoms": 0.311, "formation_energy_eV_per_atom": -0.852, "structure_is_by_analogy": true}, {"formula": "Sr2Pd6Si", "space_group": "R-3m", "share_of_atoms": 0.3, "formation_energy_eV_per_atom": -0.707, "structure_is_by_analogy": true}, {"formula": "SrPdSb", "space_group": "P-6m2", "share_of_atoms": 0.067, "formation_energy_eV_per_atom": -1.013, "structure_is_by_analogy": true}], "energy_above_that_mixture_meV_per_atom": 79}, "structure": {"cell": {"a": 11.831, "b": 5.691, "c": 8.221, "beta": 128.78}, "sites": [["Sr", "4i", 0.2477, 0, 0.711], ["Pd", "4i", 0.2439, 0, 0.1222], ["Pd", "8j", 0.0227, 0.2459, 0.7881], ["Si", "2a", 0, 0, 0], ["Sb", "2d", 0, 0.5, 0.5]], "relaxed_in": "r²SCAN", "before_relaxation": {"source": "a calculated one from the Alexandria database", "space_group": "C2/m", "cell": {"a": 11.93, "b": 5.775, "c": 8.228, "beta": 128.65}, "sites": [["Sr", "4i", 0.2474, 0, 0.7128], ["Pd", "4i", 0.244, 0, 0.1237], ["Pd", "8j", 0.0219, 0.2465, 0.7874], ["Si", "2a", 0, 0, 0], ["Sb", "2d", 0, 0.5, 0.5]]}}, "notes_on_the_results": {"notes": ["The formation energy is relative to fcc Sr (ferromagnetic in r²SCAN, unlike the real metal; the moments lower that metal by about 8 meV per Sr atom), fcc Pd (ferromagnetic in r²SCAN, unlike the real metal; the moments lower that metal by about 10 meV per Pd atom), diamond Si and rhombohedral Sb.", "No lower state came from starting with parallel spins."]}, "run_times": {"relaxation_and_ground_state": ["The learned potential PET-MAD, first guess at the structure, which DFT may not use (10 atoms): 16 s on 4 vCPUs (AMD EPYC).", "r²SCAN single point, 2 runs (10 atoms): 18 s (144 k-points, light settings) and 24 s (45 k-points, spin-polarised) on 4 vCPUs (Intel Xeon).", "r²SCAN single point, 3 runs (10 atoms): from 17 s (144 k-points, spin-polarised, light settings) to 33 s (420 k-points) on 16 vCPUs (Intel Xeon), summing to 69 s.", "r²SCAN relaxation (10 atoms, 200 k-points, 6 steps): 20 s on 16 vCPUs (Intel Xeon).", "r²SCAN single point with band energies (10 atoms, 240 k-points, bands at 300 k-points): 29 s on 16 vCPUs (Intel Xeon).", "r²SCAN single point with density of states (10 atoms, 100 k-points, 800-point k-mesh for the density of states): 17 s on 16 vCPUs (Intel Xeon).", "r²SCAN+SOC single point with density of states (10 atoms, 100 k-points, 800-point k-mesh for the density of states): 45 s on 16 vCPUs (Intel Xeon).", "Together these used 52 vCPU-minutes."]}}